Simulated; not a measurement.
{"formula": "CaCeH5", "space_group": "I4_1md", "property": "electric field gradients and quadrupole couplings", "method": {"name": "r²SCAN", "program": "dft", "known_error": "In our tests on 74 crystals, none a known magnet or with a U, 83 quadrupole couplings lay typically 10% from the measured ones, but small ones can be far off, and in four salts with nearly degenerate d orbitals Fe's Mössbauer splittings were mostly 1.6 to 3 times too large."}, "notes": ["The gradients are for atoms at rest. Vzz is the tensor's principal value of largest size. A coupling is the size of eQVzz/h, for the isotope's tabulated quadrupole moment Q (Stone, IAEA, INDC(NDS)-0833, 2021). A site's number counts its element's sites in the structure's order.", "Spin–orbit coupling is left out, which can move the gradients at and beside Ce. In our tests it moved some heavy elements' by next to nothing, and Bi's in Bi₂Se₃ by over half.", "Our tests had no ²H.", "The remaining notes are on the crystal's structure and ground state.", "r²SCAN leaves the 4f electron of trivalent Ce at the Fermi level, which can make an insulator a metal. A partly filled 4f shell has several states in r²SCAN, and a calculation can end in one that is up to 0.1 eV per atom above the lowest.", "r²SCAN can give a metal moments that are too large, or that the real one lacks, and can choose the wrong order."], "caution": "Some of these results are doubtful; see the notes after them.", "structure": {"cell": {"a": 5.461, "c": 10.731}, "sites": [["Ca", "4a", 0, 0, 0], ["Ce", "4a", 0, 0, 0.473], ["H", "4a", 0, 0, 0.2469], ["H", "16c", 0.2199, 0.2521, 0.8627]], "relaxed_in": "r²SCAN", "starting_structure": "a calculated one, made by putting other elements into a structure from the Materials Project or the Crystallography Open Database and relaxing it with the learned potential PET-OMat"}, "values": {"sites": {"Ca": {"Vzz_1e21_V_per_m2": 0.34, "asymmetry": 0.87, "Vzz_axis": "at 63° to the line to its nearest atom, an H", "isotope": "43Ca", "quadrupole_coupling_size_MHz": 0.333, "highest_NQR_line_MHz": 0.065}, "Ce": {"Vzz_1e21_V_per_m2": null}, "H1": {"Vzz_1e21_V_per_m2": 0.15, "asymmetry": 0.62, "isotope": "2H", "quadrupole_coupling_size_MHz": 0.011, "highest_NQR_line_MHz": 0.01}, "H2": {"Vzz_1e21_V_per_m2": -0.13, "asymmetry": 0.76, "isotope": "2H", "quadrupole_coupling_size_MHz": 0.0092, "highest_NQR_line_MHz": 0.0086}}}, "ground_state": {"method": "r²SCAN", "program": "dft", "energy_above_hull_meV_per_atom": 17, "magnetic_order": "ferromagnetic", "kind_of_order_is_decided_in_this_method": false}, "notes_on_the_results": {"notes": ["In 10²¹ V/m², Vzz comes out as −5.54 (asymmetry 0.06) at Ce. That isn't given as a value, since the f shell may be partly filled, and this calculation can't be relied on for which of its orbitals are filled.", "At H1 and H2, a coarser mesh of k-points may change the gradient by up to a quarter, or by 0.04 × 10²¹ V/m² where it is small.", "The gradients are those of the magnetic state, whose order, uneven filling of the orbitals or slight distortion can give a site a gradient or an asymmetry that the structure's symmetry forbids. Where it makes a site's atoms differ, the largest is given. Vzz runs from −0.13 to −0.12 at H2. An NQR line leaves out the hyperfine field of that order, which would split it.", "Where the asymmetry is near 1, Vzz's sign and axis say little.", "The remaining notes are on the crystal's structure and ground state.", "The magnetic order is undecided, since the lowest states are too close to rank with confidence.", "A distortion to a lower symmetry shifts atoms by up to 0.06 Å, which is averaged out in the structure that is given.", "The ground state's bands, in r²SCAN, touch or overlap only slightly, and that functional can close a real gap."]}, "run_times": {"this_property": ["r²SCAN single point with electric field gradients, 2 runs (28 atoms, spin-polarised): 6.0 min (180 k-points) and 14 min (300 k-points) on 16 vCPUs (Intel Xeon)."]}}